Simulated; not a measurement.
{"formula": "AgCoS2", "space_group": "R-3m", "property": "elastic stiffness", "method": {"name": "r²SCAN, from the stresses under strains of about 1% with the atoms relaxed, at 0 K", "program": "dft", "known_error": "In our tests of r²SCAN on semiconductors and insulators without moments, the bulk modulus was typically 6% from the measured one (167 crystals), and the shear modulus 4%, mostly too high (57)."}, "notes": ["The constants are the independent ones, in Voigt's notation, with x along a and y in the plane of a and b.", "The first three moduli are a polycrystal's, as Hill's means of Reuss's and Voigt's bounds, and they give the sound speeds and the Debye temperature. The hydrostatic bulk modulus is a single crystal's, in the limit of zero pressure. The minimum conductivity is Cahill's estimate of what vibrations alone would carry in the same solid fully disordered, at high temperature, and isn't the crystal's.", "An elastically stable crystal can still have unstable vibrations.", "The remaining notes are on the crystal's structure and ground state.", "r²SCAN puts Cu's and Ag's filled d levels too high, so such a compound's gap is typically 0.6 to 1.1 eV too narrow, and can close."], "caution": "Some of these results are doubtful; see the notes after them.", "values": {"bulk_modulus_GPa": 100, "shear_modulus_GPa": 33.8, "young_modulus_GPa": 91.1, "poisson_ratio": 0.35, "elastically_stable": true, "elastic_constants_GPa": {"C11": 164, "C12": 50.1, "C13": 55.0, "C33": 283, "C44": 10.9, "C14": 0.2}, "density_g_per_cm3": 5.59, "hydrostatic_bulk_modulus_GPa": 97.4, "bulk_modulus_bounds_GPa": [97.4, 103], "shear_modulus_bounds_GPa": [21.7, 45.8], "universal_anisotropy_index": 5.6, "bulk_over_shear_modulus": 2.97, "young_moduli_along_x_y_z_GPa": [143, 143, 255], "linear_compressibilities_along_x_y_z_per_TPa": [4.18, 4.18, 1.91], "longitudinal_sound_speed_km_per_s": 5.1, "transverse_sound_speed_km_per_s": 2.46, "mean_sound_speed_km_per_s": 2.76, "debye_temperature_K": 319, "minimum_lattice_thermal_conductivity_W_per_m_K": 0.84}, "structure": {"cell": {"a": 3.349, "c": 21.201}, "sites": [["Ag", "3a", 0, 0, 0], ["Co", "3b", 0, 0, 0.5], ["S", "6c", 0, 0, 0.1125]], "relaxed_in": "r²SCAN", "starting_structure": "a calculated one from the Open Quantum Materials Database"}, "ground_state": {"method": "r²SCAN", "program": "dft", "energy_above_hull_meV_per_atom": 0, "magnetic_order": "none"}, "notes_on_the_results": {"notes": ["The crystal is so anisotropic that its polycrystal's shear modulus, and what follows from that, is only a rough guide."]}, "run_times": {"this_property": ["r²SCAN relaxation in a fixed cell for the elastic constants, 4 runs (4 atoms, 800 k-points): from 8 s (3 steps) to 11 s (4 steps) on 16 vCPUs (AMD EPYC), summing to 37 s.", "r²SCAN relaxation in a fixed cell for the elastic constants (4 atoms, 800 k-points, 1 step): 10 s on 4 vCPUs (AMD EPYC).", "Together these used 11 vCPU-minutes."]}}